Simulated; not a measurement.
{"film": "amorphous In–Ga–Zn oxide (In:Ga:Zn = 1:3:6)", "defect": "one added H", "method": "Plane-wave PAW DFT in VASP 6.6.1, with the potentials In_d, Ga_d_GW, Zn, O and H, at 450 eV, in a periodic amorphous cell of about 72 metal atoms, made self-consistent at the one k-point (¼, ¼, ¼). Each run begins with a rough one in PBEsol, which in a charged cell gives a BRMIX warning, as it starts from neutral atoms. Every run is a single point at a structure that r²SCAN relaxed in our DFT code, in a cell that a learned potential had quenched. A defect's structure is a minimum from a search about one site. It needn't be the lowest there, nor its charge the stable one. The cell has one defect for about 100 O, and a uniform background cancels any charge. Its O are matched to the perfect film's by the least movement, which also names any vacant site, and a distance from the defect is from the nearest of that site and its H. r²SCAN and LAK are meta-GGAs, and HSE06 is a screened hybrid. A hyperfine coupling, as ESR or ENDOR sees it, is between the cell's one unpaired electron and a nucleus, with the atoms at rest, scalar relativity and no spin–orbit coupling. It has an isotropic (Fermi contact) part and a dipolar one, and its principal values include both. The core's polarisation is included for O, and left out for the metals. The nuclear g-factors are 5.586 for ¹H, −0.758 for ¹⁷O, 1.231 for ¹¹⁵In, 1.344 for ⁶⁹Ga and 0.350 for ⁶⁷Zn, from PySCF's table. An atom's spin is that within its own sphere, so the atoms' spins add up to less than one, and H's small sphere holds only about 37% of a neutral H atom's. The spread is the share of the atoms over which the spin lies, by the participation ratio of their spins' sizes. The pattern's standard deviation is that in field of all the ESR lines together, resolved splittings included, from the couplings of all the cell's In, Ga and H, taken as those isotopes, over all directions, at a g of 2 and in a much greater field. It isn't one line's width, and where one nucleus gives most of it, ESR may see separate lines. In, Ga and Zn count as bonded to O within 2.65, 2.35 and 2.5 Å, and to H within 2.45, 2.2 and 2.25, and H to O within 1.3.", "film's_making": "The film is modelled by 8 cubic, periodic and stoichiometric cells of 154 atoms, with no surface and no hydrogen of their own. A learned potential cooled each from a melt, at 10 K/ps from 1,900 to 700 K, at no pressure. r²SCAN relaxed the cells to zero pressure, though a cube keeps a shear stress of about 1 GPa, and aged them: it put a vacancy (neutral, and +2) or a proton at each O, or a hydride beside each metal atom, relaxed, undid that and relaxed again, and kept any form that was over 0.04 eV lower with no O–O or metal–metal bond. A wider search can still find lower ones. A sputtered or ALD film isn't made so, and its structure may differ.", "known_errors": "Such a form is almost never the stable one, and many sites have none. Of about 2,100, 99% lay over the mean of the two neighbouring charges in HSE06, and a neutral H atom by 1.7 to 3.2 eV. In eight small radicals in r²SCAN, each element's largest principal values were on average within 3% of those of PySCF with all electrons. In another, whose spin lies in a p orbital of O, r²SCAN's isotropic part there was 50% too large, and HSE06's 4%. At a Zn with spin in its d shell, the core's term that is left out can exceed the isotropic coupling. In six defects' cells in r²SCAN, four k-points moved the largest isotropic coupling by at most 3%, though in three the gap closed, so a larger cell, which wasn't tried, might not hold the electron so. LAK's and HSE06's values are at r²SCAN's structure, and would differ at their own. No second code has repeated a film.", "lab_check": "Against the largest principal values at ten nuclei, of interstitial Zn in ZnSe, H in CaF₂, muonium in MgO and the radicals ZnH, GaO and InO, HSE06's median miss was 5%, with eight within 30%, which passes our bars of 15% and three quarters. r²SCAN's was 5%, and LAK's 6%. But the only Ga and In among them, in GaO and InO, were 46 and 68% too small in HSE06, 30 and 44% in r²SCAN, and 10 and 12% in LAK. We found no measured coupling of a vacancy, or in a film.", "series": "Hyperfine couplings: added H atoms in amorphous In–Ga–Zn oxide (In:Ga:Zn = 1:3:6)", "cell": {"name": "cell 5, site 107", "atoms_with_no_defect": "In7 Ga21 Zn42 O84", "side_Å": 12.36, "film's_density_g/cm³": 5.44}, "charge": "0", "hydrogen_is": "H on metal", "atoms_within_4_Å_of_the_defect_or_described_below,_by_their_numbers_in_this_cell,_xyz_in_Å": "H 154: 0.00 0.00 0.00; Zn 39: -1.09 1.32 0.59; O 147: 0.57 1.68 1.51; O 123: -2.38 -0.04 -0.07; Zn 31: 2.15 0.65 0.86; O 126: 1.22 -2.17 0.16; O 107: 1.82 0.82 -1.54; Ga 15: -2.03 -1.68 0.73; Ga 13: 0.39 1.84 -2.05; O 91: -0.49 2.76 -0.70; O 110: -1.10 -1.89 2.27; O 90: 1.78 -0.27 2.70; In 0: 1.02 -2.12 2.26; O 145: -1.06 1.05 -2.90; Zn 44: -2.63 -0.09 -2.03; O 99: -1.51 -3.14 -0.40; O 102: -2.51 2.07 1.72; O 146: 3.65 -0.50 0.39; Zn 43: 0.54 3.57 1.16; Ga 23: 0.56 -3.75 -0.50; Zn 34: 0.96 1.42 3.45", "about_this_form": ["This form is a minimum in r²SCAN, but not in HSE06. Relaxing it in HSE06 in our DFT code led to another structure, with a move of 1.8 Å and a formation energy about 2.2 eV lower, whose highest electron lies in the conduction band. All values here, HSE06's included, are at r²SCAN's structure."], "electrons": "one fewer than O²⁻, OH⁻, H⁻ and H₂ need, as with a neutral H atom or a hole on O", "energy_over_the_mean_of_the_two_neighbouring_charges'_forms_(at_−1,_the_one_that_was_searched_as_H⁻_on_metal)_in_HSE06_in_dft,_which_is_positive_if_this_form_is_never_the_stable_one_eV": 2.26, "spin's_spread": {"r²SCAN": 0.03, "LAK": 0.031, "HSE06": 0.027}, "atom_with_the_most_spin_in_its_sphere": {"r²SCAN": "H 154", "LAK": "H 154", "HSE06": "H 154"}, "nuclei,_which_are_any_H_and_the_atoms_with_the_most_spin_or_contact_density": [{"nucleus": "¹H of atom 154", "neighbours_(and_how_many_O_each_metal_has)": "Zn at 1.81 Å (4 O); nearest O at 2.33 and 2.39 Å", "spin_in_s,_p_and_d": {"r²SCAN": "0.270 0.001 0.000", "LAK": "0.271 0.000 0.000", "HSE06": "0.288 0.000 0.000"}, "isotropic_coupling_MHz": {"r²SCAN": 1040, "LAK": 1034, "HSE06": 1092}, "principal_values_MHz": {"r²SCAN": [1038, 1040, 1042], "LAK": [1032, 1035, 1037], "HSE06": [1090, 1092, 1094]}}, {"nucleus": "¹⁷O of atom 147", "neighbours_(and_how_many_O_each_metal_has)": "Zn at 1.92 Å (5 O), Zn at 1.94 Å (4 O), Zn at 1.99 Å (5 O), Zn at 2.00 Å (5 O)", "from_the_defect_Å": 2.33, "in_the_perfect_film": "Zn at 1.92 Å (4 O), Zn at 1.94 Å (5 O), Zn at 1.97 Å (5 O), Zn at 2.01 Å (5 O)", "moved_from_there_Å": 0.13, "spin_in_s,_p_and_d": {"r²SCAN": "0.007 0.124 0.000", "LAK": "0.007 0.132 0.000", "HSE06": "0.008 0.121 0.000"}, "isotropic_coupling_MHz": {"r²SCAN": -58, "LAK": -64, "HSE06": -57}, "principal_values_MHz": {"r²SCAN": [-34, -35, -106], "LAK": [-40, -41, -111], "HSE06": [-33, -34, -103]}}, {"nucleus": "¹⁷O of atom 123", "neighbours_(and_how_many_O_each_metal_has)": "Ga at 1.85 Å (4 O), Zn at 1.97 Å (5 O), Zn at 1.99 Å (4 O), Zn at 2.19 Å (5 O)", "from_the_defect_Å": 2.39, "in_the_perfect_film": "Ga at 1.84 Å (4 O), Zn at 1.95 Å (4 O), Zn at 1.97 Å (5 O), Zn at 2.35 Å (5 O)", "moved_from_there_Å": 0.14, "spin_in_s,_p_and_d": {"r²SCAN": "0.006 0.094 0.000", "LAK": "0.006 0.099 0.000", "HSE06": "0.006 0.089 0.000"}, "isotropic_coupling_MHz": {"r²SCAN": -51.7, "LAK": -56.2, "HSE06": -49.5}, "principal_values_MHz": {"r²SCAN": [-33.2, -33.4, -88.6], "LAK": [-38.0, -38.5, -92.1], "HSE06": [-31.7, -31.9, -84.9]}}, {"nucleus": "⁶⁷Zn of atom 39", "neighbours": "O at 1.94, 1.96, 1.99 and 2.03 Å; H at 1.81 Å; nearest metal Zn at 2.84 Å", "from_the_defect_Å": 1.81, "in_the_perfect_film": "O at 1.92, 1.94, 1.95 and 1.99 Å; nearest metal Zn at 2.77 Å", "moved_from_there_Å": 0.17, "spin_in_s,_p_and_d": {"r²SCAN": "-0.011 0.000 0.071", "LAK": "-0.012 -0.003 0.076", "HSE06": "-0.010 0.003 0.060"}, "isotropic_coupling_MHz": {"r²SCAN": -52.6, "LAK": -54.2, "HSE06": -45.3}, "principal_values_MHz": {"r²SCAN": [-39.6, -49.0, -69.1], "LAK": [-40.8, -50.3, -71.7], "HSE06": [-32.4, -43.6, -59.9]}}, {"nucleus": "⁶⁹Ga of atom 15", "neighbours": "O at 1.81, 1.85, 1.90 and 1.92 Å; nearest metal In at 2.91 Å", "from_the_defect_Å": 2.73, "in_the_perfect_film": "O at 1.81, 1.84, 1.90 and 1.92 Å; nearest metal In at 2.92 Å", "moved_from_there_Å": 0.03, "spin_in_s,_p_and_d": {"r²SCAN": "-0.001 -0.002 0.000", "LAK": "-0.002 -0.003 -0.001", "HSE06": "-0.001 -0.002 0.000"}, "isotropic_coupling_MHz": {"r²SCAN": -22.1, "LAK": -26.3, "HSE06": -23.6}, "principal_values_MHz": {"r²SCAN": [-21.6, -22.0, -22.6], "LAK": [-25.6, -25.9, -27.3], "HSE06": [-23.2, -23.6, -24.0]}}, {"nucleus": "⁶⁷Zn of atom 31", "neighbours": "O at 1.95, 1.99, 2.09, 2.13 and 2.43 Å; nearest metal Zn at 2.95 Å", "from_the_defect_Å": 2.4, "in_the_perfect_film": "O at 1.95, 1.97, 2.11, 2.16 and 2.36 Å; nearest metal Zn at 2.94 Å", "moved_from_there_Å": 0.06, "spin_in_s,_p_and_d": {"r²SCAN": "-0.003 -0.002 0.005", "LAK": "-0.003 -0.002 0.004", "HSE06": "-0.003 -0.002 0.004"}, "isotropic_coupling_MHz": {"r²SCAN": -12.9, "LAK": -13.0, "HSE06": -13.3}, "principal_values_MHz": {"r²SCAN": [-11.7, -13.0, -13.9], "LAK": [-11.8, -13.1, -14.0], "HSE06": [-12.2, -13.4, -14.2]}}, {"nucleus": "⁶⁷Zn of atom 44", "neighbours": "O at 1.97, 2.03, 2.07, 2.13 and 2.14 Å; nearest metal Ga at 2.79 Å", "from_the_defect_Å": 3.32, "in_the_perfect_film": "O at 1.97, 2.04, 2.07, 2.13 and 2.14 Å; nearest metal Ga at 2.80 Å", "moved_from_there_Å": 0.03, "spin_in_s,_p_and_d": {"r²SCAN": "-0.001 0.000 0.001", "LAK": "-0.001 -0.001 0.001", "HSE06": "-0.001 0.000 0.000"}, "isotropic_coupling_MHz": {"r²SCAN": -3.3, "LAK": -3.9, "HSE06": -2.9}, "principal_values_MHz": {"r²SCAN": [-3.0, -3.2, -3.5], "LAK": [-3.7, -3.8, -4.1], "HSE06": [-2.7, -2.9, -3.1]}}], "ESR_pattern's_standard_deviation_mT": {"whole": {"r²SCAN": 18.6, "LAK": 18.6, "HSE06": 19.6}, "without_the_nucleus_that_adds_most": {"r²SCAN": 1.5, "LAK": 1.7, "HSE06": 1.5}}, "run_times": ["r²SCAN single point with spin, and hyperfine couplings, in VASP (155 atoms): 1,949 s on 16 vCPUs (AMD EPYC).", "LAK single point with spin, and hyperfine couplings, in VASP (155 atoms): 1,306 s on 16 vCPUs (Intel Xeon).", "HSE06 single point with spin, and hyperfine couplings, in VASP (155 atoms): 2,957 s on 32 vCPUs (AMD EPYC)."]}